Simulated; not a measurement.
{"formula": "TaAs", "space_group": "I4_1md", "property": "orbital make-up of the electronic states", "method": {"name": "r²SCAN, with Löwdin's projections of the states", "program": "our DFT code", "known_error": "In our tests on 61 crystals, our DFT code and VASP agreed within 0.05 eV on a centre and 1 point on a share nine times in ten, but another choice of orbitals often changes a share by 10 to 60% of itself, and typically moves a centre by 0.1 eV, or by 0.3 for an early metal's d and 0.7 for a metal's p."}, "notes": ["Our DFT code projects the states on free atoms' orbitals, made orthogonal by Löwdin's method, and our own script averages over energy, so counts and shares are approximate.", "A shell's centre is the mean energy of the middle 80% of its filled states, over all its element's atoms, and its marks are the means around their 10% and 90% points. Its count includes its share of the bonds, so a formally empty shell has one too.", "Energies are from the Fermi level, and states are counted down to −17 eV. A shell may have gaps between its marks, so its centre is a mean and needn't be a level. Weight in a distant band can pull a mark far out, and the centre too.", "Densities of states are of both spins, and are converged to about 5%, except beside narrow peaks and in dips. Those at the Fermi level are averaged over about 0.1 eV, so beside a steep edge they take in its tail.", "The rest of the states lies in shells that aren't named, such as most elements' outer s, or in no orbital, as between the atoms. Most metals' empty p shells aren't projected on, so their neighbours' counts and shares take in part of that weight.", "These states are calculated without spin–orbit coupling, which would split Ta 5d."], "caution": "The crystal's structure or ground state is in some doubt; see the notes after the results.", "structure": {"cell": {"a": 3.442, "c": 11.713}, "sites": [["Ta", "4a", 0, 0, 0], ["As", "4a", 0, 0, 0.4174]], "relaxed_in": "r²SCAN", "starting_structure": "a calculated one from the Materials Project"}, "values": {"filled_shells": {"Ta 5d": {"electrons_per_atom": 4.2, "centre_eV": -3.04, "lower_mark_eV": -8.2, "upper_mark_eV": -0.9}, "As 4s": {"electrons_per_atom": 1.5, "centre_eV": -12.26, "lower_mark_eV": -13.4, "upper_mark_eV": -9.4}, "As 4p": {"electrons_per_atom": 3.6, "centre_eV": -4.39, "lower_mark_eV": -6.7, "upper_mark_eV": -2.2}}, "states_at_the_fermi_level_per_eV_per_atom": 0.045, "mean_states_per_eV_per_atom_in_ranges_from_the_fermi_level": {"−1.5 to 0 eV": 0.5, "−0.3 to 0 eV": 0.065, "0 to 0.3 eV": 0.16, "0 to 1.5 eV": 0.42}, "shares_at_the_fermi_level_percent": {"Ta 5d": 89, "As 4p": 8, "the rest": 3}, "states_at_the_fermi_level_per_eV_per_atom_of_its_element": {"Ta 5d": 0.081, "As 4s": 0.0, "As 4p": 0.007}}, "ground_state": {"method": "r²SCAN", "program": "our DFT code", "energy_above_hull_meV_per_atom": 0, "magnetic_order": "none"}, "notes_on_the_results": {"notes": ["Within 1.5 eV of the Fermi level the density of states, per eV and atom and averaged over about 0.1 eV, is highest (1.08) at −1.45 eV. It stays above half of that from −1.78 to −0.78 eV. Within 1.5 eV of the Fermi level it is lowest (0.027) at −0.05 eV.", "The remaining notes are on the crystal's structure and ground state.", "Only estimates put some other structures of this formula higher, so one may still be lower. They rest partly on a stored DFT result in VASP's r²SCAN, shifted by a fit to the scale of our DFT code's r²SCAN, and partly on a structure that a learned potential relaxed, and DFT didn't.", "The ground state's bands, in r²SCAN, touch or overlap only slightly, and that functional can close a real gap."]}, "run_times": {"this_property": ["Our DFT code, r²SCAN single point with density of states (4 atoms, 11×11×11 k-mesh, 20×20×20 k-mesh for the density of states): 37 s on 4 vCPUs (AMD EPYC)."]}}